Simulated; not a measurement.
{"material": "amorphous Sb₃₄P₁₄Te₅₂", "nominal_atomic_percent": {"P": 14.0, "Sb": 34.0, "Te": 52.0}, "how_its_cells_were_made": "A learned potential (a NEP) cooled 6 melts of about 100 atoms (starting temperature 1200 K) at 0.7 to 6.3 K/ps, under 0.3 GPa, and another, PET-MAD, annealed them. VASP, in r²SCAN+rVV10 without spin, then relaxed each glass's atoms and volume at 0 K. The melts were cooled under a load, which was chosen to bring six trial glasses near their measured densities. So fast a quench leaves more disorder than a real glass has, and the composition may really crystallise or unmix.", "cells": 6, "density": {"method": "The volume that VASP's r²SCAN+rVV10 gave after the learned potential's quench.", "known_error": "It was about 4% under the measured density in 32 chalcogenide glasses and films.", "g_per_cm3": 5.56}, "thermal_conductivity": {"method": "Calculated by the harmonic theory of Allen and Feldman, in r²SCAN+rVV10 without spin, by our plane-wave PAW DFT code. That relaxed each cell's atoms again at its volume, to 0.003 eV/Å, and found its force constants by perturbation theory, at 300 eV and Γ. They were interpolated to 4×4×4 wavevectors, with the long-ranged forces of the Born charges. Those forces are left out in cells 3 and 5, and the levels there are smeared by 0.05 eV. A mode's diffusivity sums its couplings to the others by the heat flux, and we gave that sum's delta function a Gaussian's standard deviation of 0.29 to 0.31 meV, which is four spacings of the lower half of the modes. The modes have Bose–Einstein statistics, and the structure is frozen at every temperature. Anharmonicity, the long free paths of sound waves, any electrons' heat and a film's interfaces are left out.", "known_error": "It usually reads low, and it failed its check on changes. For about 35 chalcogenide glasses and films at room temperature, it gave a median of about 0.75 of the measured value, and 0.6 to 1.15 for eight in ten. Most bulk selenides read about 0.7, as did Ge₂Sb₂Te₅, the best-measured film, while one laboratory's films and two Te-rich glasses mostly read high. It followed the changes among bulk Ge–Ga–Se glasses, but among like tellurides it did worse than assuming none. Other temperatures are unchecked, and many such glasses soften or crystallise below 600 K.", "numerical_tests": "In tests on about ten chalcogenide cells, another k-point moved the value at 300 K by up to 4%, and the recommended 500 eV by about 1% at most. Leaving out the Born charges' forces lowered it by 2 to 6%. VASP's force constants, with our own sum, gave 7% more in one cell. Twice the atoms moved GeSe₂'s by −1 ± 3%.", "cautions": ["Some of these results are doubtful; see the notes after them."], "at_300_k_w_per_m_k": 0.165, "its_standard_error_over_the_cells": 0.002, "by_cell_at_300_k_w_per_m_k": {"1": 0.166, "2": 0.154, "3": 0.164, "4": 0.167, "5": 0.171, "6": 0.168}, "thermal_diffusivity_at_300_k_mm2_per_s": 0.139, "by_temperature_w_per_m_k": {"100 K": 0.154, "150 K": 0.161, "200 K": 0.163, "250 K": 0.164, "300 K": 0.165, "400 K": 0.166, "500 K": 0.166, "600 K": 0.166}, "notes_on_the_results": {"cautions": ["In cells 4 and 5, some interpolated modes away from Γ are imaginary, and are left out.", "Cell 3: Its response to a field was very uneven, or off by over 10% by the program's estimate, so it was run again without the field."]}}, "minimum_thermal_conductivity": {"method": "Cahill and Pohl's formula, for comparison, with the speeds of sound from Voigt's averages of VASP's r²SCAN+rVV10 elastic constants. For those a learned potential proposed how the ions follow a strain.", "known_error": "It reads high. For about 35 chalcogenides, the value at 300 K was a median 1.3 times the measured one, and 1.1 to 2.1 for eight in ten. Such cells' Young's moduli average about 14% under the measured ones, so the speeds are probably a little low.", "longitudinal_and_transverse_speeds_km_per_s": [2.27, 1.21], "at_300_k_w_per_m_k": 0.25, "at_high_temperature_w_per_m_k": 0.25}, "thermodynamics": {"method": "Our harmonic sums over the same r²SCAN+rVV10 modes of our DFT code, at constant volume.", "known_error": "They weren't checked against measurements. They leave out anharmonicity, expansion, the glass transition and the configurational entropy.", "heat_capacity_j_per_g_k": {"100 K": 0.175, "150 K": 0.196, "200 K": 0.206, "250 K": 0.211, "300 K": 0.214, "400 K": 0.218, "500 K": 0.219, "600 K": 0.22}, "vibrational_entropy_at_300_k_j_per_k_and_mole_of_atoms": 47.2, "zero_point_energy_mev_per_atom": 21.4}, "vibrations": {"method": "Our sums over the same harmonic r²SCAN+rVV10 modes and Allen–Feldman diffusivities of our DFT code, with the cells pooled. A participation ratio is 1 where all atoms share a mode's energy equally.", "known_error": "They weren't checked against measurements. In four cells of various glasses, VASP's wavenumbers agreed within about 5 cm⁻¹ (root mean square). So small a cell describes the lowest band poorly, and overstates a localised mode's participation ratio.", "columns": ["per cent of the modes", "their mean diffusivity in mm²/s", "per cent of the conductivity at 300 K", "their mean participation ratio at Γ", "per cent of the infrared intensity at Γ, by the Born charges of cells 1, 2, 4 and 6"], "by_wavenumber_per_cm": {"0 to 50": [22.7, 0.302, 51.2, 0.46, 12.5], "50 to 100": [31.4, 0.144, 33.6, 0.39, 32.0], "100 to 150": [22.0, 0.071, 11.4, 0.25, 37.9], "150 to 200": [14.0, 0.037, 3.7, 0.2, 8.3], "200 to 250": [1.3, 0.001, 0.0, 0.06, 1.5], "250 to 300": [2.1, 0.002, 0.0, 0.04, 2.1], "300 to 350": [1.3, 0.001, 0.0, 0.03, 2.0], "350 to 400": [2.5, 0.001, 0.0, 0.05, 1.9], "400 to 450": [2.4, 0.002, 0.0, 0.05, 1.4], "450 to 500": [0.3, 0.0, 0.0, 0.03, 0.3]}}, "dielectric_response": {"method": "Perturbation theory in r²SCAN+rVV10 by our DFT code, on one shifted k-point, with the ions' part from the harmonic modes at Γ. One soft mode can dominate that part in a cell, so these are medians over cells 1, 2, 4 and 6.", "known_error": "These weren't checked against measurements, and defect levels in a quenched cell's gap can inflate them. In 99 chalcogenide cells the electronic constant was a median 6% above that of a method in VASP, and the static one 9%. In cells 1, 2, 4 and 6, the program warned that the k-points may be too few for this response.", "electronic_dielectric_constant": 20.0, "static_dielectric_constant": 57.1, "mean_born_charges_e": {"P": -0.44, "Sb": 3.3, "Te": -2.05}}, "notes_on_the_results": {"remarks": ["3 of the 6 melts showed Bragg peaks at first, and ended amorphous only when cooled again, faster."]}, "run_times": ["r²SCAN+rVV10 relaxation, perturbation theory with a field and Allen–Feldman sums in our DFT code, 5 runs (100 atoms): 2,518 to 2,823 s each on 16 vCPUs (AMD EPYC).", "r²SCAN+rVV10 relaxation, perturbation theory and Allen–Feldman sums in our DFT code, 2 runs (100 atoms): 849 to 2,694 s each on 16 vCPUs (AMD EPYC)."]}